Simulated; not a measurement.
{"material": "Au(111) on SnO₂-ended BaSnO₃(001) (cubic perovskite structure)", "family": "metal films on oxides and halides", "design": {"metal": "Au(111)", "substrate": "BaSnO3(001):SnO2"}, "interface": "Au(111) on SnO₂-ended BaSnO₃(001) (cubic perovskite structure)", "metal_structure": "fcc", "model": "A clean film on a clean face, at 0 K. It is strained to a common cell with at least six of its atoms to a layer, and never to a smaller one or a multiple of that, even where the two lattices match, so it usually meets the face at many different sites. The work of adhesion is the work to part them, or twice the metal's surface energy if that is less. The contact angle follows from it by the Young–Dupré equation.", "method": "r²SCAN+rVV10 with PAW at 450 eV, in the DFT code. The learned potential PET-MAD searched for the face's reconstruction and the film's placing, and DFT relaxed the lowest that it found, with the ceramic's lower half held and the film's outer layers rigid. There is no dipole correction. Each material's crystal and surface energy, and an insulator's band edges, were calculated once beforehand, and aren't among this design's timed runs.", "check_against_measurements": {"summary": "The work of adhesion was compared with published wetting, mostly read at second hand (Harding 1970, Ogino 1973, Li 1992, Gladkikh 2015, and others). Nearly all is of liquid drops, whose works were divided by 0.78, the median ratio of the liquids' measured tensions to the calculated surface energies. On 46 pairs, changes were 0.73 J/m² off, against 0.84 for predicting none, but changes of substrate alone were no better than predicting none, and Fe, Co and Ni on silica came out about 1 J/m² too low. So the least change is supported only for a change of metal. A single contact angle, fitted to all pairs, does better, at 0.60. Pairs that reacted in the laboratory were left out, though some are allowed here, such as Ti on MgO. The angle was not scored, and the height and the barrier are unchecked. Three pairs that were found later, on Y₂O₃ and BaTiO₃, were missed by 0.4 to 0.6 J/m², and leave those figures nearly as they are. Only 16 of the listed crystals were compared, so the rest are unchecked, as are films of Sb, Bi and compounds.", "properties": {"work of adhesion": {"bar": "missed, with an error in a change of 0.73 J/m² where at most 0.45 was allowed, and 73% of signs right where 80% were needed", "least_change_taken_as_resolved": "0.8 J/m²"}}, "failed": {"a work of adhesion's change between two substrates": "an error in a change of 0.68 J/m², against a bar of 0.45 and 0.60 for predicting no change"}}, "warnings": ["A barrier below about 1 eV may be no barrier at all, since r²SCAN's Fermi level stops near its own conduction edge, which lies up to 0.8 eV below HSE06's."], "work_of_adhesion_J_per_m2": 1.12, "work_to_part_J_per_m2": 1.12, "work_to_part_before_sides_relax_J_per_m2": 1.21, "work_to_part_by_PET_MAD_J_per_m2": 0.54, "given_back_as_sides_relax_J_per_m2": {"film": 0.01, "ceramic": 0.07}, "contact_angle_degrees": 95, "metal_surface_energy_J_per_m2": 1.22, "ceramic_surface_energy_mean_of_both_faces_J_per_m2": 1.4, "first_layer_above_highest_ceramic_atom_angstrom": 2.43, "first_layer_to_nearest_ceramic_atom": {"Au–Ba": {"least_angstrom": 4.67, "mean_angstrom": 4.93, "film_atoms": 16, "film_atoms_near_the_least": 12, "near_means_within_angstrom": 0.35}, "Au–O": {"least_angstrom": 2.41, "mean_angstrom": 2.9, "film_atoms": 16, "film_atoms_near_the_least": 6, "near_means_within_angstrom": 0.35}, "Au–Sn": {"least_angstrom": 2.72, "mean_angstrom": 3.1, "film_atoms": 16, "film_atoms_near_the_least": 8, "near_means_within_angstrom": 0.35}}, "in_the_top_angstrom_of_a_cell_of_the_bare_face": "2 O and 1 Sn", "area_angstrom2": 118.7, "film_principal_strains": [0.0148, 0.0044], "angle_as_laid_between_film_shortest_in_plane_bond_and_face_shortest_repeat_degrees": 15.3, "k_mesh": [5, 2, 1], "electron_barrier_with_HSE06_edges_eV": 0.7, "ceramic_HSE06_gap_on_its_mesh_eV": 2.64, "barrier_range_over_the_middle_atoms_eV": 0.58, "barrier_definition": "The bulk's HSE06 conduction edge, lined up on the electrostatic potential at the slab's middle atoms, less the slab's r²SCAN+rVV10 Fermi level. The range is the span of those atoms' line-ups. That span is between single sites of a thin, relaxed slab, and isn't the mean's error. In 173 test designs the innermost atoms alone moved the mean by at most about 0.25 eV.", "bulk_HSE06_and_r2SCAN_edges_seconds_on_16_CPUs": 5, "structure_relaxed_by_PET_MAD": {"cell_angstrom": [[4.118, 4.118, 0.0], [-12.355, 16.473, 0.0], [0.0, 0.0, 26.94]], "elements": ["Ba", "Ba", "Ba", "Ba", "Ba", "Ba", "Ba", "O", "O", "O", "O", "O", "O", "O", "Sn", "Sn", "Sn", "Sn", "Sn", "Sn", "Sn", "O", "O", "O", "O", "O", "O", "O", "O", "O", "O", "O", "O", "O", "O", "Ba", "Ba", "Ba", "Ba", "Ba", "Ba", "Ba", "O", "O", "O", "O", "O", "O", "O", "Sn", "Sn", "Sn", "Sn", "Sn", "Sn", "Sn", "O", "O", "O", "O", "O", "O", "O", "O", "O", "O", "O", "O", "O", "O", "Au", "Au", "Au", "Au", "Au", "Au", "Au", "Au", "Au", "Au", "Au", "Au", "Au", "Au", "Au", "Au", "Au", "Au", "Au", "Au", "Au", "Au", "Au", "Au", "Au", "Au", "Au", "Au", "Au", "Au", "Au", "Au", "Au", "Au", "Au", "Au", "Au", "Au", "Au", "Au", "Au", "Au", "Au", "Au", "Au", "Au", "Au", "Au", "Au", "Au", "Au", "Au", "Au", "Au", "Au", "Au", "Au", "Au", "Au", "Au", "Au", "Au", "Au", "Au"], "positions_angstrom": [[-8.236, 12.355, 5.596], [-8.236, 16.473, 5.596], [-4.118, 8.236, 5.596], [-4.118, 12.355, 5.596], [-8.236, 20.591, 5.596], [0.0, 4.118, 5.596], [0.0, 8.236, 5.596], [-6.177, 14.414, 5.5], [-10.296, 14.414, 5.5], [-2.059, 10.296, 5.5], [-6.177, 10.296, 5.5], [2.059, 2.06, 5.5], [2.059, 6.178, 5.5], [-2.059, 6.178, 5.5], [-6.178, 14.414, 7.538], [-10.296, 14.414, 7.538], [-2.059, 10.296, 7.538], [-6.178, 10.296, 7.538], [2.059, 2.059, 7.538], [2.059, 6.177, 7.538], [-2.059, 6.177, 7.538], [-8.237, 14.414, 7.538], [-8.237, 18.532, 7.538], [-4.118, 10.296, 7.538], [-4.118, 14.414, 7.538], [-0.0, 2.059, 7.538], [0.0, 6.177, 7.538], [-4.118, 6.177, 7.538], [-6.178, 12.355, 7.538], [-6.178, 16.473, 7.538], [-2.059, 8.237, 7.538], [-6.178, 8.237, 7.538], [-10.296, 16.473, 7.538], [2.059, 4.118, 7.538], [-2.059, 4.118, 7.538], [-8.241, 12.352, 9.637], [-8.232, 16.467, 9.637], [-4.132, 8.248, 9.636], [-4.127, 12.362, 9.638], [0.01, -0.012, 9.635], [-0.003, 4.123, 9.626], [0.003, 8.235, 9.626], [-6.167, 14.422, 9.594], [-10.364, 14.467, 9.65], [-2.105, 10.36, 9.619], [-6.128, 10.228, 9.652], [2.12, 2.015, 9.617], [1.979, 6.258, 9.646], [-1.983, 6.1, 9.646], [-6.182, 14.412, 11.637], [-10.278, 14.401, 11.691], [-2.038, 10.277, 11.656], [-6.192, 10.314, 11.694], [2.039, 2.082, 11.653], [2.084, 6.16, 11.685], [-2.078, 6.204, 11.684], [-8.232, 14.422, 11.544], [-8.255, 18.591, 11.825], [-4.096, 10.274, 11.79], [-4.126, 14.394, 11.592], [0.003, 2.071, 11.507], [0.005, 6.201, 11.88], [-4.117, 6.148, 11.532], [-6.169, 12.361, 11.549], [-6.198, 16.466, 11.582], [-2.049, 8.241, 11.508], [-6.118, 8.219, 11.833], [-10.314, 16.496, 11.783], [2.029, 4.121, 11.527], [-2.034, 4.124, 11.88], [-2.289, 14.76, 14.393], [-4.355, 12.699, 14.349], [-7.144, 13.459, 14.31], [-5.093, 15.51, 14.322], [-7.9, 16.247, 14.353], [-6.611, 21.123, 14.264], [-5.838, 18.307, 14.391], [-8.652, 19.073, 14.264], [-11.482, 19.816, 14.319], [-9.469, 21.919, 14.316], [-12.302, 22.681, 14.276], [-15.13, 23.458, 14.316], [-10.242, 24.743, 14.278], [-13.116, 25.564, 14.317], [-3.584, 9.848, 14.262], [-1.516, 11.93, 14.264], [-1.054, 13.506, 16.688], [-3.124, 11.457, 16.678], [-5.955, 12.236, 16.739], [-3.898, 14.295, 16.739], [-6.728, 15.07, 16.726], [-9.569, 15.851, 16.722], [-4.658, 17.121, 16.721], [-7.512, 17.91, 16.722], [-10.329, 18.662, 16.666], [-8.278, 20.726, 16.653], [-11.125, 21.511, 16.68], [-13.938, 22.263, 16.666], [-9.061, 23.571, 16.682], [-11.887, 24.331, 16.647], [-14.727, 25.113, 16.676], [-12.665, 27.18, 16.675], [-3.997, 8.207, 19.073], [-1.938, 10.266, 19.073], [-4.769, 11.038, 19.073], [-2.71, 13.098, 19.073], [-5.541, 13.87, 19.073], [-8.373, 14.642, 19.073], [-3.482, 15.929, 19.073], [-6.314, 16.701, 19.073], [-9.145, 17.473, 19.073], [-7.086, 19.532, 19.073], [-9.917, 20.304, 19.073], [-12.748, 21.077, 19.073], [-7.858, 22.364, 19.073], [-10.689, 23.136, 19.073], [-13.52, 23.908, 19.073], [-11.461, 25.967, 19.073], [-2.281, 14.728, 21.44], [-4.34, 12.668, 21.44], [-7.172, 13.441, 21.44], [-5.112, 15.5, 21.44], [-7.944, 16.272, 21.44], [-6.657, 21.162, 21.44], [-5.884, 18.331, 21.44], [-8.716, 19.103, 21.44], [-11.547, 19.876, 21.44], [-9.488, 21.935, 21.44], [-12.319, 22.707, 21.44], [-15.151, 23.479, 21.44], [-10.26, 24.766, 21.44], [-13.092, 25.538, 21.44], [-3.568, 9.837, 21.44], [-1.509, 11.896, 21.44]]}, "structure_relaxed_by_DFT": {"cell_angstrom": [[4.118, 4.118, 0.0], [-12.355, 16.473, 0.0], [0.0, 0.0, 26.94]], "elements": ["Ba", "Ba", "Ba", "Ba", "Ba", "Ba", "Ba", "O", "O", "O", "O", "O", "O", "O", "Sn", "Sn", "Sn", "Sn", "Sn", "Sn", "Sn", "O", "O", "O", "O", "O", "O", "O", "O", "O", "O", "O", "O", "O", "O", "Ba", "Ba", "Ba", "Ba", "Ba", "Ba", "Ba", "O", "O", "O", "O", "O", "O", "O", "Sn", "Sn", "Sn", "Sn", "Sn", "Sn", "Sn", "O", "O", "O", "O", "O", "O", "O", "O", "O", "O", "O", "O", "O", "O", "Au", "Au", "Au", "Au", "Au", "Au", "Au", "Au", "Au", "Au", "Au", "Au", "Au", "Au", "Au", "Au", "Au", "Au", "Au", "Au", "Au", "Au", "Au", "Au", "Au", "Au", "Au", "Au", "Au", "Au", "Au", "Au", "Au", "Au", "Au", "Au", "Au", "Au", "Au", "Au", "Au", "Au", "Au", "Au", "Au", "Au", "Au", "Au", "Au", "Au", "Au", "Au", "Au", "Au", "Au", "Au", "Au", "Au", "Au", "Au", "Au", "Au", "Au", "Au"], "positions_angstrom": [[-8.236, 12.355, 5.596], [-8.236, 16.473, 5.596], [-4.118, 8.236, 5.596], [-4.118, 12.355, 5.596], [-8.236, 20.591, 5.596], [0.0, 4.118, 5.596], [0.0, 8.236, 5.596], [-6.177, 14.414, 5.5], [-10.296, 14.414, 5.5], [-2.059, 10.296, 5.5], [-6.177, 10.296, 5.5], [2.059, 2.06, 5.5], [2.059, 6.178, 5.5], [-2.059, 6.178, 5.5], [-6.178, 14.414, 7.538], [-10.296, 14.414, 7.538], [-2.059, 10.296, 7.538], [-6.178, 10.296, 7.538], [2.059, 2.059, 7.538], [2.059, 6.177, 7.538], [-2.059, 6.177, 7.538], [-8.237, 14.414, 7.538], [-8.237, 18.532, 7.538], [-4.118, 10.296, 7.538], [-4.118, 14.414, 7.538], [0.0, 2.059, 7.538], [0.0, 6.177, 7.538], [-4.118, 6.177, 7.538], [-6.178, 12.355, 7.538], [-6.178, 16.473, 7.538], [-2.059, 8.237, 7.538], [-6.178, 8.237, 7.538], [-10.296, 16.473, 7.538], [2.059, 4.118, 7.538], [-2.059, 4.118, 7.538], [-8.241, 12.35, 9.638], [-8.233, 16.467, 9.64], [-4.132, 8.246, 9.638], [-4.126, 12.36, 9.641], [0.01, -0.013, 9.638], [-0.005, 4.122, 9.63], [0.004, 8.231, 9.63], [-6.166, 14.419, 9.594], [-10.362, 14.459, 9.639], [-2.101, 10.351, 9.611], [-6.135, 10.232, 9.641], [2.115, 2.017, 9.612], [1.984, 6.248, 9.632], [-1.991, 6.104, 9.634], [-6.184, 14.41, 11.634], [-10.28, 14.4, 11.679], [-2.042, 10.274, 11.64], [-6.191, 10.311, 11.683], [2.038, 2.077, 11.642], [2.08, 6.158, 11.665], [-2.079, 6.198, 11.668], [-8.234, 14.419, 11.543], [-8.256, 18.593, 11.807], [-4.099, 10.274, 11.763], [-4.128, 14.387, 11.6], [-0.001, 2.064, 11.515], [0.002, 6.201, 11.844], [-4.12, 6.136, 11.541], [-6.171, 12.357, 11.555], [-6.202, 16.465, 11.585], [-2.054, 8.237, 11.517], [-6.116, 8.215, 11.803], [-10.315, 16.492, 11.764], [2.019, 4.118, 11.535], [-2.035, 4.119, 11.842], [-2.293, 14.749, 14.374], [-4.374, 12.707, 14.29], [-7.157, 13.449, 14.255], [-5.104, 15.502, 14.256], [-7.902, 16.233, 14.299], [-6.614, 21.115, 14.234], [-5.855, 18.306, 14.372], [-8.663, 19.061, 14.233], [-11.481, 19.807, 14.263], [-9.489, 21.932, 14.284], [-12.311, 22.68, 14.253], [-15.126, 23.452, 14.282], [-10.248, 24.746, 14.253], [-13.14, 25.587, 14.258], [-3.598, 9.855, 14.232], [-1.532, 11.935, 14.232], [-1.057, 13.502, 16.622], [-3.138, 11.465, 16.596], [-5.959, 12.241, 16.648], [-3.91, 14.293, 16.648], [-6.734, 15.068, 16.632], [-9.567, 15.846, 16.64], [-4.65, 17.103, 16.633], [-7.516, 17.899, 16.64], [-10.331, 18.656, 16.593], [-8.28, 20.72, 16.586], [-11.128, 21.504, 16.609], [-13.942, 22.261, 16.605], [-9.058, 23.57, 16.61], [-11.9, 24.34, 16.58], [-14.731, 25.114, 16.601], [-12.672, 27.18, 16.6], [-3.989, 8.21, 18.923], [-1.93, 10.27, 18.923], [-4.761, 11.042, 18.923], [-2.702, 13.101, 18.923], [-5.533, 13.873, 18.923], [-8.365, 14.645, 18.923], [-3.474, 15.932, 18.923], [-6.306, 16.704, 18.923], [-9.137, 17.477, 18.923], [-7.078, 19.536, 18.923], [-9.909, 20.308, 18.923], [-12.74, 21.08, 18.923], [-7.85, 22.367, 18.923], [-10.681, 23.139, 18.923], [-13.513, 23.911, 18.923], [-11.454, 25.971, 18.923], [-2.273, 14.731, 21.29], [-4.332, 12.672, 21.29], [-7.164, 13.444, 21.29], [-5.104, 15.503, 21.29], [-7.936, 16.275, 21.29], [-6.649, 21.166, 21.29], [-5.877, 18.335, 21.29], [-8.708, 19.107, 21.29], [-11.539, 19.879, 21.29], [-9.48, 21.938, 21.29], [-12.311, 22.71, 21.29], [-15.143, 23.482, 21.29], [-10.252, 24.769, 21.29], [-13.084, 25.542, 21.29], [-3.56, 9.841, 21.29], [-1.501, 11.9, 21.29]]}, "run_times": ["search of a film's placings with PET-MAD (134 atoms): 72 s on 16 vCPUs (AMD EPYC).", "r²SCAN+rVV10 relaxation of a slab, 5 runs (64 to 134 atoms): 75 to 490 s each on 16 vCPUs (AMD EPYC, Intel Xeon).", "r²SCAN+rVV10 levels of a slab (134 atoms): 188 s on 16 vCPUs (AMD EPYC)."]}